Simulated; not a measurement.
{"formula": "CsSbF6", "space_group": "R-3", "property": "dielectric response", "method": {"name": "r²SCAN perturbation theory, at 0 K", "program": "dft", "known_error": "In our tests against measurements, in r²SCAN, electronic permittivities of main-group and closed-shell compounds were typically 4% too high (65 crystals), and static ones under 20 were 4% off (85, mostly measured at room temperature)."}, "notes": ["The indices and the reflectance, at normal incidence, hold well below the gap and above the vibrations, and the polarisability is by Clausius and Mossotti's relation. A single permittivity is a mean over directions, and the single index and the reflectance follow from the mean electronic permittivity. The principal indices are listed lowest first, and the birefringence is their spread.", "Tensors have x along a and y in the plane of a and b, and a Born tensor is that of the atom at its site's listed position, with a row for each direction of the field.", "The listed frequencies are harmonic, at Γ and transverse, with each degenerate set given once. Stability away from Γ wasn't calculated.", "The values leave out spin–orbit coupling.", "The remaining notes are on the crystal's structure and ground state.", "The gap of a halide in r²SCAN is typically 25 to 35% too narrow, by our tests."], "structure": {"cell": {"a": 7.867, "c": 8.088}, "sites": [["Cs", "3a", 0, 0, 0], ["Sb", "3b", 0, 0, 0.5], ["F", "18f", 0.051, 0.2156, 0.6376]], "relaxed_in": "r²SCAN", "starting_structure": "a measured one from the Crystallography Open Database"}, "values": {"static_permittivity": 4.66, "electronic_permittivity": 2.04, "ionic_permittivity": 2.62, "refractive_index": 1.43, "principal_refractive_indices": [1.423, 1.423, 1.435], "birefringence": 0.012, "reflectance_below_the_gap": 0.031, "electronic_polarisability_Å3_per_formula_unit": 8.85, "static_permittivity_tensor": [[4.57, 0, 0], [0, 4.57, 0], [0, 0, 4.83]], "electronic_permittivity_tensor": [[2.02, 0, 0], [0, 2.02, 0], [0, 0, 2.06]], "born_charges_e": [{"site": "Cs", "mean": 1.34, "tensor": [[1.37, -0.03, 0], [0.03, 1.37, 0], [0, 0, 1.29]]}, {"site": "Sb", "mean": 4.01, "tensor": [[3.92, 0.09, 0], [-0.09, 3.92, 0], [0, 0, 4.19]]}, {"site": "F", "mean": -0.89, "tensor": [[-0.66, 0.09, 0.07], [0.11, -1.1, -0.26], [0.07, -0.26, -0.91]]}], "infrared_active_frequencies_cm-1": [68, 70, 172, 182, 261, 276, 633, 636], "permittivity_that_each_adds": [1.17, 0.65, 0.0, 0.0, 0.37, 0.2, 0.16, 0.08], "other_optical_frequencies_cm-1": [76, 76, 268, 277, 559, 626], "highest_polar_longitudinal_frequency_cm-1": 674}, "measured": ["The measured refractive index is 1.406, for light polarised along c, for white light, by grain immersion, on a powder (Swanson et al., NBS Monograph 25, Section 4, 1966).", "The measured refractive index is 1.4, for light polarised in the basal plane, for white light, by grain immersion, on a powder (Swanson et al., NBS Monograph 25, Section 4, 1966).", "An index that is measured with visible or near-infrared light lies above its long-wavelength limit, and the more so the nearer the light is to the gap."], "ground_state": {"method": "r²SCAN", "program": "dft", "energy_above_hull_meV_per_atom": 0, "magnetic_order": "none"}, "notes_on_the_results": {"notes": ["Of the 2.62 that the ions add to the mean permittivity, 1.17 comes from the vibration at 68 cm⁻¹ (kinetic energy 64% Cs, 19% F and 17% Sb), 0.65 from that at 70 cm⁻¹ (64% Cs, 20% F and 16% Sb) and 0.37 from that at 261 cm⁻¹ (72% F and 28% Sb). The polar vibrations' mean frequency, weighted by what each adds and taken over inverse squares, is 82 cm⁻¹.", "The lowest optical vibration's kinetic energy is 64% Cs, 19% F and 17% Sb, and the highest one's 78% F and 22% Sb.", "The structure's symmetry forbids piezoelectricity."]}, "run_times": {"this_property": ["r²SCAN DFPT Γ-point phonons, permittivity and Born charges with their ground state (8 atoms, 81 k-points, further k-points of its own for the field's response): 20 s on 16 vCPUs (AMD EPYC)."]}}